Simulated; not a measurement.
{"formula": "SnTe", "space_group": "Fm-3m", "property": "the optical frequencies, with the atoms that move in each", "method": {"name": "lattice dynamics at Γ, starting from the crystal as relaxed in rev-vdW-DF2", "program": "VASP 6.6.1", "run_in": "rev-vdW-DF2", "as_run": ["VASP calculated the vibrations at Γ from displacements in rev-vdW-DF2, for the relaxed crystal."], "by_quantity": ["highest phonon at Γ without LO–TO splitting: rev-vdW-DF2; negative for an imaginary frequency, though too near zero to be told from a real one"], "in_general": "The harmonic frequencies at the zone centre of the primitive cell are calculated in the ground state's own method and magnetic order, for a metal or an insulator. They leave out the longitudinal shift, anharmonicity and the rest of the zone, so they can't show that a crystal is stable. Against 15 or more crystals' measurements, r²SCAN's and HSE06's highest frequency was typically 2 or 3% off, more if soft. Our DFT code gives the force constants, or VASP the forces on displaced atoms, from which our own scripts take them. The scripts impose the crystal's symmetry and the acoustic sum rule, and find the modes."}, "notes": ["VASP calculated the vibrations at Γ from displacements in rev-vdW-DF2, for the relaxed crystal."], "caution": "Some of these results are doubtful; see the notes after them.", "structure": {"cell": {"a": 6.375}, "sites": [["Sn", "4a", 0, 0, 0], ["Te", "4b", 0.5, 0.5, 0.5]], "relaxed_in": "rev-vdW-DF2", "starting_structure": "a measured one from the Crystallography Open Database"}, "values": {"lowest_optical_vibration_at_Γ_in_cm⁻¹": -14, "highest_vibration_at_Γ_without_the_longitudinal_shift_in_cm⁻¹": -14}, "notes_on_the_results": {"notes": ["Optical vibrations at Γ in cm⁻¹: 14i (×3). Its kinetic energy is 52% Sn and 48% Te.", "The lowest frequency is too near zero to tell whether the crystal would distort, since for such a vibration a real one under 20 cm⁻¹ can't be told from an imaginary one.", "With an imaginary vibration, no element's frequency in step with its copies is given, nor the root mean square of all."], "on_the_method": {"caveats": ["The lowest frequency is too near zero to tell whether the crystal would distort, since for such a vibration a real one under 20 cm⁻¹ can't be told from an imaginary one."]}}, "run_times": {"this_calculation": ["VASP, rev-vdW-DF2 forces in one displaced cell for Γ phonons, 2 runs (2 atoms, 15×15×15 k-mesh): 61 to 80 s each on 16 vCPUs (AMD EPYC)."]}}